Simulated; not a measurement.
{"formula": "CaSiO3", "space_group": "C2/c", "property": "band gap", "method": {"name": "HSE06, without phonons or spin–orbit coupling, but for the values that name the coupling", "program": "dft"}, "notes": ["The remaining notes are on the crystal's structure and ground state.", "A crystal with this formula and space group has been made, but this one began from another, predicted structure, and needn't have the same arrangement of atoms."], "caution": "The crystal's structure or ground state is in some doubt; see the notes after the results.", "structure": {"cell": {"a": 10.131, "b": 9.532, "c": 5.335, "beta": 104.09}, "sites": [["Ca", "4e", 0, 0.0974, 0.25], ["Ca", "4e", 0, 0.6941, 0.25], ["Si", "8f", 0.2118, 0.4098, 0.2503], ["O", "8f", 0.1254, 0.0996, 0.671], ["O", "8f", 0.1319, 0.2686, 0.1594], ["O", "8f", 0.1565, 0.4807, 0.4955]], "relaxed_in": "r²SCAN", "starting_structure": "a calculated one from the Alexandria database"}, "values": {"band_gap_eV": 6.59, "gap_type": "direct", "valence_top_at": "Γ", "conduction_bottom_at": "Γ", "least_direct_gap_eV": 6.59, "band_gap_with_spin_orbit_eV": 6.59}, "ground_state": {"method": "r²SCAN", "program": "dft", "energy_above_hull_meV_per_atom": 41, "band_gap_eV": 5.53, "magnetic_order": "none"}, "notes_on_the_results": {"notes": ["Spin–orbit coupling doesn't change the gap in r²SCAN on this structure, and so is taken not to change HSE06's.", "The remaining notes are on the crystal's structure and ground state.", "The crystal lies 41 meV per atom above another structure of this formula, a measured one (COD 9005777) in space group P-1."], "on_the_method": {"known_error": "In our tests on 19 crystals other than halides to which it gave over 6 eV, HSE06 missed the measured gap, mostly an edge of absorption, by 0.65 eV on average, and was usually too narrow."}}, "run_times": {"this_property": ["HSE06 single point with band energies (20 atoms, 24 k-points, bands at 5 k-points): 16 s on 16 vCPUs (AMD EPYC).", "r²SCAN+SOC single point with band energies (20 atoms, 40 k-points, with a search for the band edges over many further k-points): 18 s on 16 vCPUs (AMD EPYC).", "Together these used 9.1 vCPU-minutes.", "Of these, the runs added for a study of the band edges with spin–orbit coupling (methods run: r²SCAN+SOC) used 4.8 vCPU-minutes.", "A calculation may also rest on runs that weren't added for it."]}}